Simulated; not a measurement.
{"formula": "SrSc2F8", "space_group": "C2/m", "property": "point defect", "of": {"defect": "F vacancy", "site": ["F", "4i", 0.3928, 0, 0.2216]}, "method": {"name": "HSE06 supercell at one k-point, with the atoms held where r²SCAN left them after a search in PBEsol, and corrected for its size", "program": "VASP 6.6.1, with our DFT code for the band gap and the permittivities, and pydefect 0.10.1 for the correction", "known_error": "Seven anion vacancies' levels were 0.5 eV from measured ones on average."}, "notes": ["Charges from +1 to −1 were calculated, in a supercell of 66 atoms whose images lie 9.5 Å apart. There, at one mean-value k-point, away from Γ, VASP relaxed nine defect structures with PBEsol, and then, with r²SCAN, the best at each charge that the defect held. A relaxation stops, often at its first step in the second functional, once it is predicted to gain under 4 meV more in the first or 8 meV in the second, and that gain is counted. One that runs out of steps may have up to 50 meV left. The size correction (after Kumagai and Oba) uses a static permittivity of 10.9 to 13.7 by axis. Of three sites it is on the one that is lowest at a charge of +1, by 0.05 and 0.69 eV in PBEsol. Its other charges were started only there, and on another site its levels may differ.", "The remaining notes are on the crystal's structure and ground state.", "The gap of a halide in r²SCAN is typically 25 to 35% too narrow, by our tests."], "caution": "Some of these results are doubtful; see the notes after them.", "structure": {"cell": {"a": 6.547, "b": 9.784, "c": 4.026, "beta": 100.07}, "sites": [["Sr", "2a", 0, 0, 0], ["Sc", "4h", 0, 0.3237, 0.5], ["F", "4g", 0, 0.2593, 0], ["F", "4i", 0.3928, 0, 0.2216], ["F", "8j", 0.1894, 0.1388, 0.5674]], "relaxed_in": "r²SCAN", "starting_structure": "a calculated one from the Alexandria database"}, "values": {"host_band_gap_eV": 8.1, "stable_charges": [1, 0, -1], "transition_levels": [{"charges": "+1/0", "above_valence_band_eV": 7.31, "below_conduction_band_eV": 0.79}, {"charges": "0/-1", "above_valence_band_eV": 8.07, "below_conduction_band_eV": 0.03}]}, "ground_state": {"method": "r²SCAN", "program": "our DFT code", "energy_above_hull_meV_per_atom": 13, "magnetic_order": "none"}, "notes_on_the_results": {"notes": ["VASP then ran HSE06 on three of the defect's structures and on the perfect cell, with the atoms held. Those are the states that were stable in r²SCAN or might become so, and the hybrid hasn't tested any other charge. The valence-band top is the perfect cell's highest level, moved by r²SCAN's step from its k-point to the true top, and the gap of 8.1 eV is HSE06's by our DFT code.", "As the Fermi level rises through the gap, the defect's charge goes from +1 to 0, then −1. (+1/0) lies 7.31 eV above the valence-band top and 0.79 eV below the conduction-band bottom. (0/−1) lies 8.07 eV above the valence-band top and 0.03 eV below the conduction-band bottom.", "Counting from the valence-band top, the study from r²SCAN's energies, in the same gap, has (+1/0) at 7.03 eV; (0/−1) at 7.86 eV.", "At a charge of +1, its 2 nearest Sc (at first 2.11 Å away) move about 0.2 Å outwards, its 4 nearest F (at first 2.43 to 2.49 Å away) move by 0.2 to 0.6 Å inwards, and its nearest Sr (at first 2.57 Å away) moves about 0.15 Å outwards. At a charge of 0, with one unpaired electron and 90% of the atoms' spin on two Sc, its 2 nearest Sc (at first 2.11 Å away) move by under 0.05 Å on average, its 4 nearest F (at first 2.43 to 2.49 Å away) move about 0.1 Å inwards, and its nearest Sr (at first 2.57 Å away) moves about 0.05 Å outwards. At a charge of −1, its 2 nearest Sc (at first 2.11 Å away) move about 0.1 Å inwards, its 4 nearest F (at first 2.43 to 2.49 Å away) move by under 0.05 Å on average, and its nearest Sr (at first 2.57 Å away) moves about 0.1 Å inwards.", "The level (0/−1) lies so near the conduction-band bottom that the charge −1 may not be stable. In the study in r²SCAN, the last electron at a charge of −1 is bound hardly more deeply, if at all, than one that traps itself in the perfect crystal, which gains 1.24 eV with its self-interaction avoided. So it may belong or pass to the host, and that charge may not be stable. HSE06 often makes so wide a gap too narrow, by a few tenths of an eV or, in the widest, by over 2 eV, so levels may lie further from one edge or both than is given, and one just inside the true gap may be missed."]}, "run_times": {"this_property": ["Our DFT code, r²SCAN single point (11 atoms, 80 k-points): 13 s on 4 vCPUs (Intel Xeon).", "Our DFT code, HSE06 single point with band energies (11 atoms, 45 k-points, bands at 3 k-points): 24 s on 16 vCPUs (AMD EPYC).", "Our DFT code, r²SCAN single point with band energies (11 atoms, 175 k-points, bands at 4 k-points): 20 s on 4 vCPUs (Intel Xeon).", "Our DFT code, r²SCAN DFPT Γ-point phonons, permittivity and Born charges with their ground state (11 atoms, 80 k-points, further k-points of its own for the field's response): 18 s on 16 vCPUs (AMD EPYC).", "pydefect, finite-size charge corrections, 10 runs: 2 to 3 s each on 4 vCPUs, summing to 22 s.", "Its runs, timed or not, include those on the perfect crystal, and the semilocal search for the defect's structures."]}}